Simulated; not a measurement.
{"material": "Lu2Mo2C3", "space_group": "C2/m (12)", "method": "Plane-wave PAW DFT in our DFT code, on a perfect, fully ordered crystal, which may really be disordered, or stable only at another pressure or temperature. The main method, r²SCAN, relaxed it at 0 K within its space group, and searched its primitive cell for a lower electronic or magnetic state. Its Fermi surface is in r²SCAN, PBEsol, LAK (the meta-GGA of Lebeda, Aschebrock and Kümmel), HSE06 and r²SCAN with spin–orbit coupling, all from that structure and any moments, with no further search. Spin–orbit coupling is left out unless it's named. The interpolated bands were cut into sheets at a row of energies, for a thermal mean at 295 K, and Chambers's formula was summed over the electrons' semiclassical orbits on them, without magnetic breakdown. Except in any section on phonons, the scattering isn't calculated. Every state is assumed to have either the same mean free path λ or the same relaxation time, whose size then cancels from the weak-field Hall coefficient.", "definitions": "The Hall tensor R is that of E = (R B) × J, and is negative for electrons. Its mean is a third of its trace. The Hall density is 1/|eR|, from that mean, and counts the carriers only for a single round pocket. ρλ is the resistivity times an equal path, and its mean is that of the mean conductivity. The Hall mobility is the size of the mean R over the mean resistivity, so in an anisotropic metal it mixes directions. It's left out where the anisotropy is extreme, or puts it above the mobility for every choice of axes. The ballistic conductance is per area of the named plane. x lies along a, y in the plane of a and b, and z at right angles to both.", "tests": "Our tests, as shares of a Hall tensor's largest component (or of 0.5e-10 m³/C, if that is more), for assumed scattering: in the main method, finer meshes and sheets moved about 4,000 metals' tensors at 0 K by a median 0.3%, about one in 100 by over 10%, and the worst by 56%. Our own sum over the triangles stands in for the orbits where the usual sheets failed, where ρλ differs over tenfold between directions, or where the tensors at 0 and 295 K lie very far apart. In PBEsol, VASP with BoltzTraP2 repeated 131 cells of up to 8 atoms within a median 2.5% for equal paths and 5% for equal times, though a tenth were over about 20% off, and the worst 73%. The finer settings moved the mean transverse magnetoresistance at 100 T nm by a median 0.3% of itself and up to 20%, where it's over 0.001%. HSE06's k-mesh is twice as coarse as the others', and neither it nor the phonons' meshes were tested.", "lab_check": "Our Hall coefficients missed their lab check, which was fixed beforehand for equal paths. In 15 nonmagnetic compounds at room temperature, two of them silicides and none an aluminide, the main method's differed from the measured ones by a median 59%, with one sign wrong, and 5 of 14 elements' signs were wrong too. For equal times the compounds' differed by 57%, with no sign wrong. With the phonons' own scattering they differed by 39%, with no sign wrong, in the 14 that gave a value. Most of the measurements are of films or were read off figures, and three doubtful ones were left out. Other studies of three of our worst misses, which we looked for only afterwards, differ from those used by up to tenfold and lie nearer to ours, so these figures may overstate our errors up to twofold.", "doubts": ["Some of these results are doubtful; see the notes after them."], "with_the_phonons'_scattering": "Its phonons weren't calculated, so its stability is unchecked too.", "Hall_coefficient_at_295_K_for_assumed_scattering_1e-10_m3_C": {"r²SCAN": {"equal_mean_free_paths": {"xx": -3.23, "xz": 1.27, "yy": -4.19, "zx": 6.12, "zz": 11.8, "mean": 1.46}, "equal_relaxation_times": {"xx": -10.1, "xz": 3.39, "yy": -11.5, "zx": 8.6, "zz": 6.69, "mean": -4.98}}, "PBEsol": {"equal_mean_free_paths": {"xx": -3.95, "xz": 1.56, "yy": -4.64, "zx": 6.12, "zz": 11.1, "mean": 0.828}, "equal_relaxation_times": {"xx": -10.8, "xz": 4.19, "yy": -12.0, "zx": 9.12, "zz": 6.78, "mean": -5.33}}, "LAK": {"equal_mean_free_paths": {"xx": -3.18, "xz": 0.899, "yy": -4.14, "zx": 6.0, "zz": 11.7, "mean": 1.47}, "equal_relaxation_times": {"xx": -9.38, "xz": 2.96, "yy": -11.5, "zx": 8.12, "zz": 6.59, "mean": -4.76}}, "HSE06": {"equal_mean_free_paths": {"xx": -5.42, "xz": 0.199, "yy": -3.87, "zx": 7.14, "zz": 12.8, "mean": 1.16}, "equal_relaxation_times": {"xx": -9.69, "xz": 2.22, "yy": -10.8, "zx": 8.2, "zz": 6.8, "mean": -4.58}}, "r²SCAN with spin–orbit coupling": {"equal_mean_free_paths": {"xx": -3.15, "xz": 0.772, "yy": -3.85, "zx": 5.94, "zz": 12.3, "mean": 1.76}, "equal_relaxation_times": {"xx": -10.8, "xz": 2.55, "yy": -11.8, "zx": 9.03, "zz": 8.83, "mean": -4.57}}}, "its_mean_for_equal_paths": {"sign": "All 5 methods with a value have it positive, though they share that assumption.", "range_across_methods_1e-10_m3_C": 0.932, "as_percent_of_their_mean_size": 70.0, "equal_times_give_the_opposite_sign_in": ["r²SCAN", "PBEsol", "LAK", "HSE06", "r²SCAN with spin–orbit coupling"]}, "by_band_in_r²SCAN_for_equal_paths": {"about": "The bands near the Fermi level, upwards in energy, but for those with next to no part. Two that a screw axis sticks together on a face of the zone count as one.", "bands": [{"percent_of_the_conductivity": 53.2, "part_of_the_mean_Hall_coefficient_1e-10_m3_C": 10.8}, {"percent_of_the_conductivity": 46.8, "part_of_the_mean_Hall_coefficient_1e-10_m3_C": -9.29}]}, "magnetoresistance": {"about": "The rise of the resistivity in a field, in % and to no finer than 0.001, for equal paths. It depends only on the field times the path. A mean is over fields and currents along x, y and z. These values have no lab check.", "transverse_mean": {"r²SCAN": {"100 T nm": 2.0, "1000 T nm": 65.0}, "PBEsol": {"100 T nm": 2.4, "1000 T nm": 72.0}, "LAK": {"100 T nm": 1.9, "1000 T nm": 62.0}, "HSE06": {"100 T nm": 1.7, "1000 T nm": 57.0}, "r²SCAN with spin–orbit coupling": {"100 T nm": 1.9, "1000 T nm": 66.0}}, "longitudinal_mean": {"r²SCAN": {"100 T nm": 0.93, "1000 T nm": 27.0}, "PBEsol": {"100 T nm": 1.1, "1000 T nm": 29.0}, "LAK": {"100 T nm": 0.86, "1000 T nm": 26.0}, "HSE06": {"100 T nm": 0.78, "1000 T nm": 26.0}, "r²SCAN with spin–orbit coupling": {"100 T nm": 0.83, "1000 T nm": 26.0}}, "in_r²SCAN_at_100_T_nm": {"field along x": {"current along x": 1.0, "current along y": 1.7, "current along z": 2.5}, "field along y": {"current along x": 1.9, "current along y": 0.69, "current along z": 2.1}, "field along z": {"current along x": 2.2, "current along y": 1.9, "current along z": 1.1}}}, "Fermi_surface": {"r²SCAN": {"rho_lambda_1e-16_ohm_m2": {"xx": 25.3, "xz": 13.8, "yy": 28.4, "zx": 13.8, "zz": 39.1, "mean": 25.9}, "mean_speed_1e5_m_s": 4.16, "ballistic_conductance_1e15_S_m2": {"(001)": 0.255, "(100)": 0.283, "(010)": 0.271, "(110)": 0.273, "(101)": 0.192, "(011)": 0.269, "(111)": 0.253}}, "PBEsol": {"rho_lambda_1e-16_ohm_m2": {"xx": 26.0, "xz": 12.7, "yy": 28.9, "zx": 12.7, "zz": 37.9, "mean": 26.7}, "mean_speed_1e5_m_s": 3.92, "ballistic_conductance_1e15_S_m2": {"(001)": 0.251, "(100)": 0.274, "(010)": 0.265, "(110)": 0.265, "(101)": 0.194, "(011)": 0.265, "(111)": 0.25}}, "LAK": {"rho_lambda_1e-16_ohm_m2": {"xx": 25.3, "xz": 14.6, "yy": 28.4, "zx": 14.6, "zz": 40.1, "mean": 25.6}, "mean_speed_1e5_m_s": 4.26, "ballistic_conductance_1e15_S_m2": {"(001)": 0.257, "(100)": 0.287, "(010)": 0.272, "(110)": 0.275, "(101)": 0.191, "(011)": 0.269, "(111)": 0.253}}, "HSE06": {"rho_lambda_1e-16_ohm_m2": {"xx": 27.0, "xz": 16.5, "yy": 30.4, "zx": 16.5, "zz": 42.7, "mean": 26.8}, "mean_speed_1e5_m_s": 5.07, "ballistic_conductance_1e15_S_m2": {"(001)": 0.25, "(100)": 0.274, "(010)": 0.256, "(110)": 0.26, "(101)": 0.18, "(011)": 0.255, "(111)": 0.237}}, "r²SCAN with spin–orbit coupling": {"rho_lambda_1e-16_ohm_m2": {"xx": 26.2, "xz": 14.0, "yy": 29.0, "zx": 14.0, "zz": 39.9, "mean": 26.7}, "mean_speed_1e5_m_s": 4.05, "ballistic_conductance_1e15_S_m2": {"(001)": 0.249, "(100)": 0.274, "(010)": 0.265, "(110)": 0.267, "(101)": 0.188, "(011)": 0.263, "(111)": 0.247}}}, "at_0_K": {"Hall_coefficient_1e-10_m3_C": {"r²SCAN": {"equal_mean_free_paths": {"xx": -3.59, "xz": 1.76, "yy": -2.75, "zx": 6.31, "zz": 11.4, "mean": 1.69}, "equal_relaxation_times": {"xx": -9.96, "xz": 3.95, "yy": -11.5, "zx": 8.17, "zz": 4.73, "mean": -5.58}}}, "largest_change_of_a_component_with_finer_meshes_and_sheets_in_r²SCAN": {"equal_mean_free_paths": {"1e-10_m3_C": 0.016, "percent_of_the_largest_component": 0.1}, "equal_relaxation_times": {"1e-10_m3_C": 0.024, "percent_of_the_largest_component": 0.2}}}, "copper_calculated_likewise": {"Hall_coefficient_at_295_K_1e-10_m3_C": {"with_the_phonons'_scattering": {"r²SCAN": -0.399, "PBEsol": -0.389, "RPBE": -0.477}, "equal_mean_free_paths": {"r²SCAN": -0.357, "PBEsol": -0.358, "LAK": -0.35, "HSE06": -0.375}, "equal_relaxation_times": {"r²SCAN": -0.452, "PBEsol": -0.453, "LAK": -0.444, "HSE06": -0.472}}, "transverse_magnetoresistance_at_100_T_nm_percent": {"r²SCAN": 0.027, "PBEsol": 0.027, "LAK": 0.027, "HSE06": 0.028}}, "structure_in_r²SCAN": {"conventional_cell": {"lengths_A": [11.2054, 3.3285, 5.575], "angles_deg": [90.0, 109.25, 90.0]}, "primitive_vectors_A": [[5.6027, -1.6642, 0.0], [5.6027, 1.6642, 0.0], [-1.8382, 0.0, 5.2632]], "fractional_sites": [["Lu", 0.3841, 0.3841, 0.6821], ["Lu", 0.6159, 0.6159, 0.3179], ["Mo", 0.1477, 0.1477, 0.8667], ["Mo", 0.8523, 0.8523, 0.1333], ["C", 0.0, 0.0, 0.0], ["C", 0.2698, 0.2698, 0.2475], ["C", 0.7302, 0.7302, 0.7525]]}, "notes_on_the_results": {"doubts": ["The mean Hall coefficient's sign depends on the scattering: r²SCAN's for equal paths is the opposite of that for equal times, and so may be wrong.", "In r²SCAN its bands' parts of the mean Hall coefficient for equal paths nearly cancel, so unequal scattering could change even its sign.", "In r²SCAN its ρλ differs 2.8-fold between directions, so a polycrystal's Hall coefficient can lie far from this mean."]}, "run_times": ["r²SCAN relaxation of the crystal, with a search for lower electronic states, in our DFT code (7 atoms): 685 s on 32 vCPUs (Intel Xeon).", "r²SCAN Fermi sheets at 295 K, with their orbits in a magnetic field, in our DFT code (7 atoms): 178 s on 16 vCPUs (Intel Xeon).", "r²SCAN Fermi sheets at 0 K, with their orbits in a magnetic field, in our DFT code, 2 runs (7 atoms): 50 to 116 s each on 16 vCPUs (AMD EPYC, Intel Xeon).", "PBEsol Fermi sheets at 295 K, with their orbits in a magnetic field, in our DFT code (7 atoms): 166 s on 16 vCPUs (Intel Xeon).", "LAK Fermi sheets at 295 K, with their orbits in a magnetic field, in our DFT code (7 atoms): 175 s on 16 vCPUs (Intel Xeon).", "HSE06 Fermi sheets at 295 K, with their orbits in a magnetic field, in our DFT code (7 atoms): 408 s on 16 vCPUs (Intel Xeon).", "r²SCAN with spin–orbit coupling Fermi sheets at 295 K, with their orbits in a magnetic field, in our DFT code (7 atoms): 554 s on 16 vCPUs (Intel Xeon)."]}